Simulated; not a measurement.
{"formula": "Y3Ir2PdIn2Sn", "space_group": "Amm2", "property": "Mössbauer parameters", "of": {"nucleus": "119Sn"}, "method": {"name": "r²SCAN", "program": "dft", "known_error": "In our tests its isomer shifts missed 27 measured ones by 0.12 mm/s on average, and its splittings were typically a quarter off, and too large for tin(II)."}, "notes": ["The parameters are for atoms at rest. Velocities are for the γ ray of 23.87 keV. The splitting has the sign of eQVzz, for the excited level's tabulated quadrupole moment Q of −132 mb (Stone, IAEA, INDC(NDS)-0833, 2021).", "The isomer shift is against CaSnO₃ or SnO₂, from the density at the nucleus by a straight line that is fitted to the measured shifts of 27 sites. How well it ranks similar crystals hasn't been tested.", "Spin–orbit coupling is left out, which can move the gradients at and beside Ir, In and Sn. In our tests it moved some heavy elements' by next to nothing, and Bi's in Bi₂Se₃ by over half."], "values": {"sites": {"Sn": {"isomer_shift_mm_per_s": 1.7, "quadrupole_splitting_mm_per_s": 0.63, "Vzz_1e21_V_per_m2": -7.25, "asymmetry": 0.52, "Vzz_axis": "along b"}}}, "structure": {"cell": {"a": 3.872, "b": 13.085, "c": 7.558}, "sites": [["Y", "2a", 0, 0, 0], ["Y", "4d", 0, 0.206, 0.3831], ["Ir", "4e", 0.5, 0.1646, 0.0916], ["Pd", "2a", 0, 0, 0.585], ["In", "4e", 0.5, 0.1303, 0.719], ["Sn", "2b", 0.5, 0, 0.3298]], "relaxed_in": "r²SCAN", "starting_structure": "a calculated one from the Open Quantum Materials Database"}, "ground_state": {"method": "r²SCAN", "program": "dft", "energy_above_hull_meV_per_atom": 8, "magnetic_order": "none"}, "notes_on_the_results": {"notes": ["By Löwdin's projections, Sn's valence shell holds 1.33 s and 2.89 p electrons, of which the p orbital along the axis of Vzz holds 1.02 electrons, and the two across it 0.93 each on average. These counts move charge from anions to cations, so they compare only between sites with like neighbours, and to about 0.03 electron. In our tests an imbalance of under 0.2 electron followed the gradient poorly. In a few test crystals an s electron was worth about +3.6 mm/s of shift, and a p electron −0.4."]}, "run_times": {"this_property": ["r²SCAN single point with electric field gradients, 2 runs (9 atoms): 14 s (1,056 k-points) and 24 s (2,112 k-points) on 16 vCPUs (AMD EPYC).", "r²SCAN single point (9 atoms, 480 k-points): 56 s on 4 vCPUs (AMD EPYC).", "Together these used 14 vCPU-minutes."]}}